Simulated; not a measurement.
{"formula": "PdSnSb", "space_group": "F-43m", "property": "Mössbauer parameters", "of": {"nucleus": "121Sb"}, "method": {"name": "r²SCAN", "program": "dft", "known_error": "In our tests its isomer shifts missed 16 measured ones by 0.5 mm/s on average, and its quadrupole couplings missed 83 measured ones of various elements, three of them Sb's, by 10% in the median."}, "notes": ["The parameters are for atoms at rest. Velocities are for the γ ray of 37.13 keV.", "The isomer shift is against InSb, from the density at the nucleus by a straight line that is fitted to the measured shifts of 16 sites. In our tests that line put InSb itself at +0.47 mm/s, and not at zero. How well it ranks similar crystals hasn't been tested.", "The values leave out spin–orbit coupling."], "structure": {"cell": {"a": 6.549}, "sites": [["Pd", "4a", 0, 0, 0], ["Sn", "4c", 0.25, 0.25, 0.25], ["Sb", "4d", 0.75, 0.75, 0.75]], "relaxed_in": "r²SCAN", "starting_structure": "a calculated one from the Alexandria database"}, "values": {"sites": {"Sb": {"isomer_shift_mm_per_s": -2.14, "quadrupole_coupling_mm_per_s": 0}}}, "ground_state": {"method": "r²SCAN", "program": "dft", "energy_above_hull_meV_per_atom": 82, "magnetic_order": "none"}, "notes_on_the_results": {"notes": ["By Löwdin's projections, Sb's valence shell holds 1.71 s and 3.23 p electrons. These counts move charge from anions to cations, so they compare only between sites with like neighbours, and to about 0.03 electron. In a few test crystals an s electron was worth about −19 mm/s of shift, and a p electron +1.", "The remaining notes are on the crystal's structure and ground state.", "The crystal lies 82 meV per atom above another structure of this formula, one built by analogy with a form of PtSnSb, in space group P2_1/c."]}, "run_times": {"this_property": ["r²SCAN single point with electric field gradients, 2 runs (3 atoms): 10 s (18×18×18 k-mesh) and 18 s (24×24×24 k-mesh) on 4 vCPUs (AMD EPYC).", "r²SCAN single point (3 atoms, 15×15×15 k-mesh): 9 s on 4 vCPUs (AMD EPYC).", "Together these used 2.5 vCPU-minutes."]}}